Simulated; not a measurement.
{"formula": "V3WRu2", "space_group": "P4/mmm", "property": "relaxed structure and formation energy", "method": {"name": "r²SCAN", "program": "dft", "known_error": "On magnetic metals in our tests, it missed measured formation enthalpies by 0.08 eV per atom and volumes by 2% on average. Its competing phases and elements may have used any of our builds. Put on one zero, their energies agreed within 0.13 meV per atom in nine of ten, but about one magnetic run in fifty ended in another state."}, "notes": ["A learned potential took the relaxation's first steps, and DFT finished it. No distortion of lower symmetry was looked for, except any that an order of spins or orbitals brings, so the crystal may be unstable against one.", "The values with spin–orbit coupling rest on a further run, with no atom moved and the spins started along c. All the others leave it out.", "The hull is built from a list of measured and predicted phases of these elements, in the same method. Most of those were relaxed by a learned potential and then loosely by DFT, which in a few left the potential's cell as it was.", "In our tests the cohesive energies of 22 transition metals missed by 0.4 eV per atom on average, and a compound carries its elements' errors in proportion.", "The states at the Fermi level are averaged over about 0.1 eV.", "A label such as V1 counts that element's sites, in the structure's order.", "The formation energy is relative to bcc V, bcc W and hcp Ru.", "Our list of phases has no other structure of this formula, so none was compared.", "r²SCAN can give a metal moments that are too large, or that the real one lacks, and can choose the wrong order."], "values": {"formation_energy_eV_per_atom": -0.27, "energy_above_hull_meV_per_atom": 29, "cohesive_energy_eV_per_atom": 6.03, "band_gap_eV": 0.0, "states_at_fermi_level_per_eV_per_atom": 0.73, "unenhanced_sommerfeld_coefficient_mJ_per_K2_per_mol_of_atoms": 1.71, "density_g_per_cm3": 10.86, "volume_Å3_per_atom": 13.73, "magnetic_order": "ferromagnetic", "kind_of_order_is_decided_in_this_method": true, "net_moment_μB_per_formula_unit": 0.67, "formation_energy_with_spin_orbit_eV_per_atom": -0.266, "band_gap_with_spin_orbit_eV": 0.0, "states_at_fermi_level_with_spin_orbit_per_eV_per_atom": 0.73, "dimensions_of_bonding": 3, "is_polar": false, "nearest_neighbours_Å": {"V–Ru": 2.6, "V–W": 2.61}, "neighbours": {"V1": "8 Ru at 2.60 Å and 6 V (4 at 3.01 and 2 at 3.03 Å)", "V2": "4 W at 2.61 Å, 4 Ru at 2.62 Å and 6 V (4 at 3.01 and 2 at 3.03 Å)", "W": "8 V at 2.61 Å, 4 W at 3.01 Å and 2 Ru at 3.05 Å", "Ru": "8 V (4 at 2.60 and 4 at 2.62 Å), 5 Ru (1 at 2.99 and 4 at 3.01 Å) and 1 W at 3.05 Å"}, "lowest_mixture_of_other_formulas": [{"formula": "V5Ru3", "space_group": "Cmmm", "share_of_atoms": 0.75, "formation_energy_eV_per_atom": -0.367, "structure_is_from": "Alexandria"}, {"formula": "W", "share_of_atoms": 0.167}, {"formula": "V3Ru5", "space_group": "Pbam", "share_of_atoms": 0.083, "formation_energy_eV_per_atom": -0.29, "structure_is_by_analogy": true}], "energy_above_that_mixture_meV_per_atom": 29}, "structure": {"cell": {"a": 3.012, "c": 9.084}, "sites": [["V", "1a", 0, 0, 0], ["V", "2g", 0, 0, 0.3332], ["W", "1d", 0.5, 0.5, 0.5], ["Ru", "2h", 0.5, 0.5, 0.1647]], "relaxed_in": "r²SCAN", "before_relaxation": {"source": "a calculated one from the Alexandria database", "space_group": "P4/mmm", "cell": {"a": 3.032, "c": 9.138}, "sites": [["V", "1a", 0, 0, 0], ["V", "2g", 0, 0, 0.3344], ["W", "1d", 0.5, 0.5, 0.5], ["Ru", "2h", 0.5, 0.5, 0.1637]]}}, "run_times": {"relaxation_and_ground_state": ["The learned potential PET-OMat, first guess at the structure, which DFT may not use (6 atoms): 8 s on 4 vCPUs (Intel Xeon).", "r²SCAN single point, 13 runs: from 6 s (6 atoms, 384 k-points, light settings) to 28 s (6 atoms, 1,024 k-points, spin-polarised) on 4 vCPUs, summing to 3.0 min.", "r²SCAN single point, 3 runs (spin-polarised): from 18 s (12 atoms, 512 k-points) to 5.1 min (24 atoms, 256 k-points) on 16 vCPUs, summing to 5.8 min.", "r²SCAN relaxation, 2 runs (6 atoms, 432 k-points, 5 steps): 10 s and 33 s (spin-polarised) on 4 vCPUs.", "r²SCAN relaxation, 3 runs: from 6 s (6 atoms, 1,024 k-points, 4 steps) to 2.4 min (24 atoms, 256 k-points, spin-polarised, 4 steps) on 16 vCPUs, summing to 3.4 min.", "r²SCAN single point, 4 runs (12 atoms, spin-polarised, light settings): from 35 s (200 k-points) to 73 s (192 k-points) on 4 vCPUs, summing to 4.0 min.", "r²SCAN single point (24 atoms, 96 k-points, spin-polarised, light settings): 27 s on 16 vCPUs (AMD EPYC).", "r²SCAN single point with band energies (6 atoms, 1,024 k-points, bands at 247 k-points, spin-polarised): 11 s on 16 vCPUs (AMD EPYC).", "r²SCAN single point with density of states (6 atoms, 288 k-points, 2,304-point k-mesh for the density of states, spin-polarised): 35 s on 4 vCPUs (Intel Xeon).", "r²SCAN+SOC single point with density of states (6 atoms, 288 k-points, 2,304-point k-mesh for the density of states): 19 s on 16 vCPUs (AMD EPYC).", "Together these used 3.3 vCPU-hours."]}}